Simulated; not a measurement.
{"series": "Er on Si's site in ordered SiGe, at each charge, as a scatterer of heat", "what_changes": "the charge", "about": "These values are gathered from the members' own records, and the series may have further members that aren't given here. A pair of members is compared in the methods that have both. The methods disagree on it if two put it in opposite orders, each by more than any stated margin, and it's otherwise too close to tell if one is within that margin. Signs are counted likewise. A percentage is null where the mean size is within the margin. Agreement between methods doesn't show that they're right.", "quantities": [{"quantity": "the thermal resistivity that 1e20 defects per cm³ add at 300 K, in m K/kW", "methods_and_checks": ["Each value is from VASP's force constants in that method, our T-matrix for one defect, and phono3py's Boltzmann equation, with our own sum over the three lowest branches. HSE06 and PBEsol take part of their force constants from r²SCAN, so the three aren't independent. Scattering by free carriers is left out, and for dopants that give them the measured added resistivity is typically four times r²SCAN's. For other impurities r²SCAN's is typically off by a factor of 1.6, either way. Both missed our pass mark of 1.5. Defects nearly always lower the conductivity, so the tally of signs says little here."], "members": [{"member": "a charge of +1", "note": "It's rough in r²SCAN and HSE06, for a reason that its own record gives. In r²SCAN the guest has moved 0.8 Å off the site of the Si that it replaces, so it isn't a plain substitution.", "r²SCAN": 27.1, "HSE06": 25.8}, {"member": "a charge of −1", "note": "It's rough in r²SCAN, for a reason that its own record gives. In r²SCAN the guest has moved 0.8 Å off the site of the Si that it replaces, so it isn't a plain substitution.", "r²SCAN": 31.1}]}, {"quantity": "the fall in the conductivity, as a mean over directions, at 300 K with 1e20 defects per cm³, in per cent", "methods_and_checks": ["Each value is from VASP's force constants in that method, our T-matrix for one defect, and phono3py's Boltzmann equation, with our own sum over the three lowest branches. HSE06 and PBEsol take part of their force constants from r²SCAN, so the three aren't independent. Scattering by free carriers is left out, and for dopants that give them the measured added resistivity is typically four times r²SCAN's. For other impurities r²SCAN's is typically off by a factor of 1.6, either way. Both missed our pass mark of 1.5. Defects nearly always lower the conductivity, so the tally of signs says little here."], "members": [{"member": "a charge of +1", "note": "It's rough in r²SCAN and HSE06, for a reason that its own record gives. In r²SCAN the guest has moved 0.8 Å off the site of the Si that it replaces, so it isn't a plain substitution.", "r²SCAN": 77.6, "HSE06": 77.5}, {"member": "a charge of −1", "note": "It's rough in r²SCAN, for a reason that its own record gives. In r²SCAN the guest has moved 0.8 Å off the site of the Si that it replaces, so it isn't a plain substitution.", "r²SCAN": 79.9}]}, {"quantity": "the guest's mean stiffness against being moved alone, as a change in per cent from that of the atom that it replaces", "methods_and_checks": ["Each value is from VASP's force constants in that method, our T-matrix for one defect, and phono3py's Boltzmann equation, with our own sum over the three lowest branches. HSE06 and PBEsol take part of their force constants from r²SCAN, so the three aren't independent. Scattering by free carriers is left out, and for dopants that give them the measured added resistivity is typically four times r²SCAN's. For other impurities r²SCAN's is typically off by a factor of 1.6, either way. Both missed our pass mark of 1.5."], "members": [{"member": "a charge of +1", "note": "It's rough in r²SCAN and HSE06, for a reason that its own record gives. In r²SCAN the guest has moved 0.8 Å off the site of the Si that it replaces, so it isn't a plain substitution.", "r²SCAN": -34.0, "HSE06": -37.0}, {"member": "a charge of −1", "note": "It's rough in r²SCAN, for a reason that its own record gives. In r²SCAN the guest has moved 0.8 Å off the site of the Si that it replaces, so it isn't a plain substitution.", "r²SCAN": -44.0}]}]}